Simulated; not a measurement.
{"formula": "BaNiSi2", "space_group": "Pmmn", "property": "surface energy and work function", "of": {"face": "(0 1 1)", "termination": "Ba, with Si at 0.18 Å beneath it as cut"}, "method": {"name": "r²SCAN on a slab", "program": "dft", "known_error": "In our r²SCAN tests, work functions were 0.2 eV too low on average and up to 0.7 (37 faces of 16 crystals), and five elements' mean surface energies within 21% of measurement; compounds' are untested."}, "notes": ["Those differ slightly, which adds to the error of any difference between the runs, and can by itself fail a check.", "The slab has no spin, so any moment that Ni would take up at the face is left out.", "The surface stress is rough: in our test on one face of a metal, it went from 0.8 to 1.9 N/m with the mesh and the thickness.", "The cut breaks 22.2 Ba–Si (3.29 to 3.53 Å), 5.5 Ba–Ba (4.06 Å), 5.5 Ba–Ni (3.58 Å), 5.5 Ni–Si (2.34 Å) and 5.5 Si–Si (2.61 Å) bonds per nm², besides 5.5 Ba–Ni (3.83 Å) contacts, for the two new faces together.", "The slab is bare and stoichiometric. A learned potential (PET-OMat) chose its cut and starting positions, from which r²SCAN relaxed it. A reconstruction may have been missed, and no other thickness was tried."], "structure": {"origin_choice": 2, "cell": {"a": 3.932, "b": 6.473, "c": 6.508}, "sites": [["Ba", "2a", 0.25, 0.25, 0.113], ["Ni", "2b", 0.25, 0.75, 0.4275], ["Si", "4e", 0.25, 0.0555, 0.6197]], "relaxed_in": "r²SCAN", "starting_structure": "a calculated one from the Alexandria database", "slab": {"atoms": 24, "thickness_A": 13.8, "surface_cell": {"a": 3.93, "b": 9.18, "gamma": 90.0}}}, "values": {"surface_energy_J_per_m2": 1.17, "work_function_eV": 2.59, "tensile_surface_stress_averaged_over_directions_N_per_m": 1.0, "outer_atoms_move_out_from_slab_middle_A": {"Ba": -0.03}}, "ground_state": {"method": "r²SCAN", "program": "dft", "energy_above_hull_meV_per_atom": 0, "magnetic_order": "none"}, "run_times": {"this_property": ["The learned potential PET-OMat, first guess at the structure, which DFT may not use (8 atoms): 11 s on 4 vCPUs (AMD EPYC).", "The learned potential PET-OMat, screening and relaxations of candidate slabs, 3 runs (at most 112 atoms): from 24 s (1 face) to 1.8 min (13 faces) on 16 vCPUs (Intel Xeon), summing to 2.6 min.", "r²SCAN relaxation in a fixed cell (16 atoms, 60 k-points, cell with vacuum, 4 steps): 52 s on 4 vCPUs (Intel Xeon 6975P-C).", "r²SCAN single point (16 atoms, 126 k-points, cell with vacuum): 40 s on 4 vCPUs (AMD EPYC 9R45).", "r²SCAN single point (8 atoms, 1,260 k-points): 19 s on 4 vCPUs (AMD EPYC 9R45).", "r²SCAN relaxation in a fixed cell, 2 runs (cell with vacuum): 19 s (16 atoms, 60 k-points, 4 steps) and 59 s (24 atoms, 40 k-points, 6 steps) on 16 vCPUs (Intel Xeon).", "r²SCAN single point, 4 runs: from 14 s (8 atoms, 1,386 k-points) to 52 s (24 atoms, 84 k-points, cell with vacuum) on 16 vCPUs (Intel Xeon), summing to 1.9 min.", "Together these used 1.7 vCPU-hours.", "These runs were for 3 cuts of its faces together."]}}